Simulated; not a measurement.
{"formula": "Ba2Pd2Ag", "space_group": "Immm", "property": "plasma frequency and Fermi velocity", "method": {"name": "r²SCAN", "program": "The DFT code and BoltzTraP2 26.3.1", "known_error": "In our tests on 28 metals, its plasma frequencies missed the measured ones by 13% in the median and were mostly too high, most of all in the magnets Fe and FeSn, at 1.7 and 2.6 times the measured."}, "notes": ["BoltzTraP2 interpolated the bands from 638 irreducible k-points. The sums over the Fermi surface are at 300 K, without spin–orbit coupling. The plasma frequency is Drude's, unscreened. All electrons are taken to have one mean free path λ, which isn't calculated. Correlations that make electrons heavier are left out."], "structure": {"cell": {"a": 4.868, "b": 5.832, "c": 9.458}, "sites": [["Ba", "4i", 0, 0, 0.3043], ["Pd", "4g", 0, 0.2515, 0], ["Ag", "2b", 0, 0.5, 0.5]], "relaxed_in": "r²SCAN", "starting_structure": "a calculated one from the Alexandria database"}, "values": {"plasma_frequency_eV": 3.19, "rms_fermi_velocity_1e5_m_per_s": 5.27, "resistivity_times_mean_free_path_1e-16_ohm_m2": 27.3, "lowest_plasma_frequency_eV": 2.26, "highest_plasma_frequency_eV": 3.66, "resistivity_times_mean_free_path_along_best_axis_1e-16_ohm_m2": 22.3, "resistivity_times_mean_free_path_along_worst_axis_1e-16_ohm_m2": 45.6}, "ground_state": {"method": "r²SCAN", "program": "dft", "energy_above_hull_meV_per_atom": 14, "magnetic_order": "none"}, "notes_on_the_results": {"notes": ["The plasma frequency is 3.66 eV along b, 3.48 along a and 2.26 along c, with a root mean square of 3.19. On their own k-mesh, these sums have 0.38 states per eV and atom at the Fermi level.", "The resistivity times λ is 22.3 × 10⁻¹⁶ Ω m² along a, 23.2 along b and 45.6 along c, with a harmonic mean of 27.3."]}, "run_times": {"this_property": ["r²SCAN single point with band energies, 2 runs (5 atoms, 384 k-points): 16 s (bands at 102 k-points) and 22 s (bands at 258 k-points) on 4 vCPUs (AMD EPYC).", "r²SCAN single point with band energies, 3 runs (5 atoms, 384 k-points): from 11 s (bands at 320 k-points) to 12 s (bands at 638 k-points) on 16 vCPUs (AMD EPYC), summing to 35 s.", "BoltzTraP2, band interpolation and Boltzmann transport, 3 runs (5 atoms, 3 bands): from 3 s (102 irreducible k-points) to 5 s (638 irreducible k-points) on 4 vCPUs (AMD EPYC), summing to 12 s.", "Together these used 13 vCPU-minutes."]}}